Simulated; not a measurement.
{"formula": "FeSn4", "space_group": "I4/mmm", "property": "plasma frequency and Fermi velocity", "method": {"name": "r²SCAN", "program": "The DFT code and BoltzTraP2 26.3.1", "known_error": "In our tests on 28 metals, its plasma frequencies missed the measured ones by 13% in the median and were mostly too high, most of all in the magnets Fe and FeSn, at 1.7 and 2.6 times the measured."}, "notes": ["BoltzTraP2 interpolated the bands from 704 irreducible k-points. The sums over the Fermi surface are at 300 K, without spin–orbit coupling. The plasma frequency is Drude's, unscreened. All electrons are taken to have one mean free path λ, which isn't calculated. Correlations that make electrons heavier are left out.", "These are the figures of the magnetic order that is given, and can change much with that order.", "The remaining notes are on the crystal's structure and ground state.", "r²SCAN puts the magnetic metals Cr, Fe and Co too low in energy beside many of their compounds, so one that has been made can seem unstable, most of all where that element is among its competing phases. r²SCAN puts grey tin, the reference for Sn, about 0.1 eV per atom too far below white tin, the metal (against the real difference in Mehl et al., arXiv:2010.07168). So a metal's formation energy can be about 0.1 eV too high for each Sn atom, as our fit to measured intermetallics also finds, with a wide scatter. That changes its energy above the hull only where elemental Sn is a competing phase.", "r²SCAN can give a metal moments that are too large, or that the real one lacks, and can choose the wrong order."], "caution": "The crystal's structure or ground state is in some doubt; see the notes after the results.", "values": {"plasma_frequency_eV": 5.78, "rms_fermi_velocity_1e5_m_per_s": 9.47, "resistivity_times_mean_free_path_1e-16_ohm_m2": 15.0, "lowest_plasma_frequency_eV": 4.77, "highest_plasma_frequency_eV": 6.22, "resistivity_times_mean_free_path_along_best_axis_1e-16_ohm_m2": 12.7, "resistivity_times_mean_free_path_along_worst_axis_1e-16_ohm_m2": 23.3, "spin_polarisation_of_current_percent": 49}, "structure": {"cell": {"a": 4.421, "c": 12.288}, "sites": [["Fe", "2a", 0, 0, 0], ["Sn", "8g", 0, 0.5, 0.1299]], "relaxed_in": "r²SCAN", "starting_structure": "a calculated one from the Alexandria database"}, "ground_state": {"method": "r²SCAN", "program": "dft", "energy_above_hull_meV_per_atom": 153, "magnetic_order": "ferromagnetic", "kind_of_order_is_decided_in_this_method": false}, "notes_on_the_results": {"notes": ["The plasma frequency is 6.22 eV in the ab plane and 4.77 along c, with a root mean square of 5.78.", "The resistivity times λ is 12.7 × 10⁻¹⁶ Ω m² in the ab plane and 23.3 along c, with a harmonic mean of 15.0.", "The mean plasma frequency is 4.99 eV for the majority spin and 2.92 eV for the minority spin, which add in squares. In these sums the two spins have 0.19 and 0.16 states per eV and atom, with root-mean-square velocities of 11.1 and 7.09 × 10⁵ m/s. With one relaxation time, the current's spin polarisation is 49%, in favour of the majority spin.", "The remaining notes are on the crystal's structure and ground state.", "The crystal's relaxation began in space group Ccce with 10 atoms in the primitive cell, and ended within 0.03 Å of the higher symmetry of space group I4/mmm.", "The magnetic order is undecided, since the lowest states are too close to rank with confidence."]}, "run_times": {"this_property": ["r²SCAN single point with band energies, 5 runs (5 atoms, 720 k-points, spin-polarised): from 11 s to 28 s (both of those: bands at 320 k-points) on 16 vCPUs (AMD EPYC), summing to 91 s.", "BoltzTraP2, band interpolation and Boltzmann transport, 3 runs (5 atoms): from 13 s (9 bands, 296 irreducible k-points) to 17 s (9 bands, 704 irreducible k-points) on 4 vCPUs (AMD EPYC), summing to 45 s.", "Together these used 27 vCPU-minutes."]}}